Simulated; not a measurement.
{"formula": "HfCo2B2", "space_group": "I4/mmm", "property": "orbital make-up of the electronic states", "method": {"name": "r²SCAN, with Löwdin's projections of the states", "program": "our DFT code", "known_error": "In our tests on 61 crystals, our DFT code and VASP agreed within 0.05 eV on a centre and 1 point on a share nine times in ten, but another choice of orbitals often changes a share by 10 to 60% of itself, and typically moves a centre by 0.1 eV, or by 0.3 for an early metal's d and 0.7 for a metal's p."}, "notes": ["Our DFT code projects the states on free atoms' orbitals, made orthogonal by Löwdin's method, and our own script averages over energy, so counts and shares are approximate.", "A shell's centre is the mean energy of the middle 80% of its filled states, over all its element's atoms, and its marks are the means around their 10% and 90% points. Its count includes its share of the bonds, so a formally empty shell has one too.", "Energies are from the Fermi level, and states are counted down to −12 eV, or −17 for Hf 5d and B 2p. A shell may have gaps between its marks, so its centre is a mean and needn't be a level. Weight in a distant band can pull a mark far out, and the centre too.", "Densities of states are of both spins, and are converged to about 5%, except beside narrow peaks and in dips. Those at the Fermi level are averaged over about 0.1 eV, so beside a steep edge they take in its tail.", "The rest of the states lies in shells that aren't named, such as most elements' outer s, or in no orbital, as between the atoms. Most metals' empty p shells aren't projected on, so their neighbours' counts and shares take in part of that weight.", "These states are calculated without spin–orbit coupling, which would split Hf 5d.", "The remaining notes are on the crystal's structure and ground state.", "r²SCAN puts the magnetic metals Cr, Fe and Co too low in energy beside many of their compounds, so one that has been made can seem unstable, most of all where that element is among its competing phases."], "structure": {"cell": {"a": 3.437, "c": 8.464}, "sites": [["Hf", "2a", 0, 0, 0], ["Co", "4d", 0, 0.5, 0.25], ["B", "4e", 0, 0, 0.3836]], "relaxed_in": "r²SCAN", "starting_structure": "a calculated one from the Open Quantum Materials Database"}, "values": {"filled_shells": {"Hf 5d": {"electrons_per_atom": 2.9, "centre_eV": -3.55, "lower_mark_eV": -8.3, "upper_mark_eV": -0.7}, "Co 3d": {"electrons_per_atom": 7.8, "centre_eV": -2.29, "lower_mark_eV": -4.7, "upper_mark_eV": -0.7}, "B 2p": {"electrons_per_atom": 2.7, "centre_eV": -4.02, "lower_mark_eV": -7.2, "upper_mark_eV": -1.4}}, "states_at_the_fermi_level_per_eV_per_atom": 0.32, "mean_states_per_eV_per_atom_in_ranges_from_the_fermi_level": {"−1.5 to 0 eV": 0.92, "−0.3 to 0 eV": 0.37, "0 to 0.3 eV": 0.3, "0 to 1.5 eV": 0.48}, "shares_at_the_fermi_level_percent": {"Co 3d": 56, "Hf 5d": 22, "B 2p": 14, "the rest": 8}, "states_at_the_fermi_level_per_eV_per_atom_of_its_element": {"Hf 5d": 0.35, "Co 3d": 0.45, "B 2p": 0.12}}, "ground_state": {"method": "r²SCAN", "program": "our DFT code", "energy_above_hull_meV_per_atom": 14, "magnetic_order": "none"}, "notes_on_the_results": {"notes": ["Within 1.5 eV of the Fermi level the density of states, per eV and atom and averaged over about 0.1 eV, is highest (1.34) at −0.90 eV. Within 1.5 eV of the Fermi level it is lowest (0.30) at +0.20 eV."]}, "run_times": {"this_property": ["Our DFT code, r²SCAN single point with density of states (5 atoms, 11×11×11 k-mesh, 21×21×21 k-mesh for the density of states): 28 s on 4 vCPUs (AMD EPYC)."]}}